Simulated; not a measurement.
{"formula": "AuOF", "space_group": "R-3", "property": "point defect", "of": {"defect": "O vacancy"}, "method": {"name": "DD-RSH-CAM supercell at one k-point, with the atoms held where r²SCAN left them after a search in PBEsol, and corrected for its size", "program": "VASP 6.6.1, with our DFT code for the band gap and the permittivities, and pydefect 0.10.1 for the correction", "known_error": "Seven anion vacancies' levels were 0.2 eV from measured ones on average."}, "notes": ["Charges from +2 to −2 were calculated, in a supercell of 72 atoms whose images lie 11.3 Å apart. There, at one mean-value k-point, away from Γ, VASP relaxed ten defect structures with PBEsol, and then, with r²SCAN, the best at each charge that the defect held. A relaxation stops, often at its first step in the second functional, once it is predicted to gain under 4 meV more in the first or 8 meV in the second, and that gain is counted. One that runs out of steps may have up to 50 meV left. The size correction (after Kumagai and Oba) uses a static permittivity of 4.9 to 5.1 by axis.", "The remaining notes are on the crystal's structure and ground state.", "In our tests on compounds of Rh, Ir, Pd, Pt or Au with oxygen or a halogen, the gap in r²SCAN was typically 30 to 50% narrower than HSE06's, which may itself be too wide."], "caution": "Some of these results are doubtful; see the notes after them.", "values": {"host_band_gap_eV": 5.21, "stable_charges": [0, -1], "further_charges_may_be_stable": true, "transition_levels": [{"charges": "0/-1", "above_valence_band_eV": 3.91, "below_conduction_band_eV": 1.29}]}, "structure": {"cell": {"a": 13.35, "c": 6.239}, "sites": [["Au", "18f", 0.0537, 0.4658, 0.1795], ["O", "18f", 0.0054, 0.5837, 0.1201], ["F", "18f", 0.0725, 0.2136, 0.7899]], "relaxed_in": "r²SCAN", "starting_structure": "a guess, made by putting other elements into another crystal's structure, and relaxing or resizing it with learned potentials"}, "ground_state": {"method": "r²SCAN", "program": "our DFT code", "energy_above_hull_meV_per_atom": 0, "magnetic_order": "none"}, "notes_on_the_results": {"notes": ["VASP then ran DD-RSH-CAM on three of the defect's structures and on the perfect cell, with the atoms held. Those are the states that were stable in r²SCAN or might become so, and the hybrid hasn't tested any other charge. The valence-band top is the perfect cell's highest level, moved by r²SCAN's step from its k-point to the true top, and the gap of 5.2 eV is DD-RSH-CAM's by our DFT code. These values leave out spin–orbit coupling, which narrows the ground state's gap by 0.03 eV. DD-RSH-CAM's share of exact exchange falls from 100% at short range to 25% at long range, which is the inverse of the crystal's electronic permittivity, and is half way between at 0.4 Å. Where a band edge is made of d levels whose shell isn't full, DD-RSH-CAM's gap can be far too wide: by 1 to 3 eV in the monoxides from MnO to NiO (Liu et al., 2020, J. Phys.: Condens. Matter 32, 015502). In our tests it is 0.7 eV too wide in TiO₂, whose shell is empty, and in LiCoO₂, whose cobalt has no moment, it is 6.5 eV where HSE06 gives 4.2.", "As the Fermi level rises through the gap, the defect's charge goes from 0 to −1. (0/−1) lies 3.91 eV above the valence-band top and 1.29 eV below the conduction-band bottom. No positive state was found to be stable in the gap.", "Counting from the valence-band top, the study from r²SCAN's energies, in HSE06's gap of 3.2 eV, has (0/−1) at 2.68 eV. That puts (0/−1) 0.55 eV below HSE06's conduction-band bottom.", "At a charge of 0, its 3 nearest Au (at first 1.98 to 2.01 Å away) move about 0.25 Å inwards. At a charge of −1, with one unpaired electron and 53% of the atoms' spin on two Au, its 3 nearest Au (at first 1.98 to 2.01 Å away) move about 0.25 Å inwards.", "At a charge of −2, DD-RSH-CAM leaves a force of 1.7 eV/Å, net of any in the perfect cell, on an atom of a localised state that misses being stable by 0.49 eV, so that state might gain up to some tenths of an eV by relaxing.", "The study in r²SCAN has these doubts, which the hybrid hasn't tested. With the Fermi level at the valence-band top, F on O's site and a distant vacancy of F together cost 2.3 eV less, so there this vacancy may turn into such a pair."]}, "run_times": {"this_property": ["Our DFT code, r²SCAN DFPT permittivity and Born charges with their ground state (18 atoms, 54 k-points, further k-points of its own for the field's response): 25 s on 16 vCPUs (AMD EPYC).", "Our DFT code, RPA@r²SCAN dielectric matrix at one q-point with its ground state (18 atoms, 2 k-points, 1,339 empty bands, 150 eV screening cutoff): 31 s on 16 vCPUs (AMD EPYC).", "Our DFT code, DD-RSH-CAM single point (18 atoms, 32 k-points): 85 s on 16 vCPUs (AMD EPYC).", "Our DFT code, DD-RSH-CAM's screened stand-in single point with band energies (18 atoms, 32 k-points, bands at 2 k-points): 1.9 min on 16 vCPUs (AMD EPYC).", "Our DFT code, r²SCAN single point (18 atoms, 32 k-points): 9 s on 4 vCPUs (AMD EPYC).", "Our DFT code, HSE06 single point with band energies (18 atoms, 32 k-points, bands at 2 k-points): 71 s on 16 vCPUs (AMD EPYC).", "Our DFT code, r²SCAN single point with band energies (18 atoms, 80 k-points, bands at 4 k-points): 12 s on 4 vCPUs (AMD EPYC).", "Our DFT code, r²SCAN DFPT Γ-point phonons, permittivity and Born charges with their ground state (18 atoms, 54 k-points, further k-points of its own for the field's response): 44 s on 16 vCPUs (AMD EPYC).", "pydefect, finite-size charge corrections, 12 runs: 2 to 3 s each on 4 vCPUs (AMD EPYC), summing to 30 s.", "Its runs, timed or not, include those on the perfect crystal, and the semilocal search for the defect's structures."]}}